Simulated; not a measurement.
{"formula": "TaNiSe3", "space_group": "P2_1/m", "property": "relaxed structure and formation energy", "method": {"name": "r²SCAN+rVV10", "program": "dft", "known_error": "On layered crystals in our tests, it missed measured formation enthalpies by 0.08 eV per atom and volumes by 1.9% on average. Its competing phases and elements may have used any of our builds. Put on one zero, their energies agreed within 0.13 meV per atom in nine of ten, but about one magnetic run in fifty ended in another state."}, "notes": ["A learned potential took the relaxation's first steps, and DFT finished it. No distortion of lower symmetry was looked for, except any that an order of spins or orbitals brings, so the crystal may be unstable against one.", "The values with spin–orbit coupling rest on a further run, with no atom moved. All the others leave it out.", "The hull is built from a list of measured and predicted phases of these elements, in the same method. Most of those were relaxed by a learned potential and then loosely by DFT, which in a few left the potential's cell as it was.", "In our tests the cohesive energies of 22 transition metals missed by 0.4 eV per atom on average, and a compound carries its elements' errors in proportion.", "The states at the Fermi level are averaged over about 0.1 eV.", "A label such as Se1 counts that element's sites, in the structure's order.", "The formation energy is relative to ferromagnetic fcc Ni, bcc Ta and trigonal Se.", "Our list of phases has no other structure of this formula, so none was compared."], "values": {"formation_energy_eV_per_atom": -0.634, "energy_above_hull_meV_per_atom": 106, "cohesive_energy_eV_per_atom": 4.91, "band_gap_eV": 0.0, "states_at_fermi_level_per_eV_per_atom": 0.4, "unenhanced_sommerfeld_coefficient_mJ_per_K2_per_mol_of_atoms": 0.95, "density_g_per_cm3": 7.37, "volume_Å3_per_atom": 21.48, "magnetic_order": "none", "formation_energy_with_spin_orbit_eV_per_atom": -0.633, "band_gap_with_spin_orbit_eV": 0.0, "states_at_fermi_level_with_spin_orbit_per_eV_per_atom": 0.41, "dimensions_of_bonding": 2, "is_polar": false, "nearest_neighbours_Å": {"Ni–Se": 2.29, "Ta–Se": 2.46}, "neighbours": {"Ni": "4 Se (2 at 2.29, 1 at 2.34 and 1 at 2.37 Å) and 2 Ta at 2.74 Å [NiSe₄ tetrahedron, angles 98 to 117°]", "Ta": "6 Se (5 at 2.46 to 2.58 and 1 at 3.02 Å) and 2 Ni at 2.74 Å [TaSe₆ octahedron, uneven bonds, angles 79 to 104°]", "Se1": "1 Ni at 2.37 Å and 3 Ta (2 at 2.58 and 1 at 3.02 Å)", "Se2": "2 Ni at 2.29 Å and 1 Ta at 2.46 Å", "Se3": "1 Ni at 2.34 Å and 2 Ta at 2.56 Å"}, "shortest_distances_of_other_pairs_Å": {"Ni–Ni": 3.47, "Ta–Ta": 3.47}, "lowest_mixture_of_other_formulas": [{"formula": "Ta2NiSe5", "space_group": "Cmcm", "share_of_atoms": 0.533, "formation_energy_eV_per_atom": -0.833, "structure_is_from": "the Materials Project"}, {"formula": "Ta2Ni3Se8", "space_group": "Pbam", "share_of_atoms": 0.433, "formation_energy_eV_per_atom": -0.685, "structure_is_from": "the Materials Project"}, {"formula": "Ni", "share_of_atoms": 0.033}], "energy_above_that_mixture_meV_per_atom": 106}, "structure": {"cell": {"a": 6.042, "b": 3.467, "c": 10.364, "beta": 98.45}, "sites": [["Ni", "2e", 0.1775, 0.25, 0.2588], ["Ta", "2e", 0.5077, 0.25, 0.8093], ["Se", "2e", 0.2637, 0.25, 0.0431], ["Se", "2e", 0.6817, 0.25, 0.6093], ["Se", "2e", 0.7941, 0.25, 0.2701]], "relaxed_in": "r²SCAN+rVV10", "before_relaxation": {"source": "a calculated one from the Alexandria database", "space_group": "P2_1/m", "cell": {"a": 6.163, "b": 3.488, "c": 10.884, "beta": 99.06}, "sites": [["Ni", "2e", 0.1844, 0.25, 0.2551], ["Ta", "2e", 0.5006, 0.25, 0.8086], ["Se", "2e", 0.2757, 0.25, 0.0484], ["Se", "2e", 0.6699, 0.25, 0.6167], ["Se", "2e", 0.802, 0.25, 0.2609]]}}, "notes_on_the_results": {"notes": ["Through its 4 Se, Ni shares edges with 2 Ta, and corners with 2 Ni (Ni–Se–Ni 98°) and 3 Ta. Through its 6 Se, Ta shares edges with 2 Ni and 4 Ta, and corners with 3 Ni.", "The strongest bonds, judged by their lengths, form layers, and the shortest contact between those is Se–Se at 3.39 Å.", "No lower state came from starting with parallel or opposed spins. The first, coarse run had moments, which died in the relaxation."]}, "run_times": {"relaxation_and_ground_state": ["The learned potential PET-OMat, first guess at the structure, which DFT may not use (10 atoms): 11 s on 4 vCPUs (AMD EPYC).", "r²SCAN+rVV10 single point, 5 runs (10 atoms): from 14 s (160 k-points, light settings) to 44 s (48 k-points, spin-polarised) on 4 vCPUs (Intel Xeon), summing to 1.7 min.", "r²SCAN+rVV10 single point, 8 runs (spin-polarised, light settings): from 11 s (10 atoms, 150 k-points) to 41 s (20 atoms, 80 k-points) on 16 vCPUs (Intel Xeon), summing to 3.3 min.", "r²SCAN+rVV10 relaxation, 3 runs (10 atoms): from 21 s (392 k-points, 4 steps) to 54 s (180 k-points, spin-polarised, 9 steps) on 16 vCPUs (Intel Xeon), summing to 1.8 min.", "r²SCAN+rVV10 single point with band energies (10 atoms, 210 k-points, bands at 308 k-points): 24 s on 16 vCPUs (Intel Xeon).", "r²SCAN+rVV10 single point with density of states (10 atoms, 120 k-points, 960-point k-mesh for the density of states): 19 s on 16 vCPUs (Intel Xeon).", "r²SCAN+rVV10+SOC single point with density of states (10 atoms, 120 k-points, 960-point k-mesh for the density of states): 66 s on 16 vCPUs (Intel Xeon).", "Together these used 2.0 vCPU-hours."]}}